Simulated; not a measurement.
{"formula": "Hf2FePdSb2", "space_group": "I-42d", "property": "band gap", "method": {"name": "HSE06, without phonons or spin–orbit coupling, but for the values that name the coupling", "program": "dft", "known_error": "In our tests on eight compounds of Cr, Fe, Co or Ni without moments, HSE06's gap was always wider than the measured one, by 0.5 to 2.3 eV, about as much as it lay above plain r²SCAN's."}, "notes": ["HSE06's band edges were sought on its k-mesh, at points where the ground state's bands lie at or near their edges, and where its own levels pointed to a narrower gap. So a place that symmetry doesn't fix is usually taken from those bands, and is only rough.", "The change that spin–orbit coupling makes to the gap is from HSE06 made self-consistent with it.", "Coordinates of k are in the reciprocal axes of the conventional cell."], "structure": {"cell": {"a": 6.207, "c": 12.28}, "sites": [["Hf", "8d", 0.2379, 0.25, 0.125], ["Fe", "4a", 0, 0, 0], ["Pd", "4b", 0, 0, 0.5], ["Sb", "8d", 0.7655, 0.25, 0.125]], "relaxed_in": "r²SCAN", "starting_structure": "a calculated one from the Open Quantum Materials Database"}, "values": {"band_gap_eV": 1.2, "gap_type": "indirect", "valence_top_at": "Γ", "conduction_bottom_at": "near k = (0, 0, 0.8)", "least_direct_gap_eV": 1.45, "least_direct_gap_at": "Γ", "band_gap_with_spin_orbit_eV": 1.2, "least_direct_gap_with_spin_orbit_eV": 1.44}, "ground_state": {"method": "r²SCAN", "program": "dft", "energy_above_hull_meV_per_atom": 0, "band_gap_eV": 0.96, "band_gap_with_spin_orbit_eV": 0.96, "magnetic_order": "none"}, "run_times": {"this_property": ["HSE06 single point with band energies, 2 runs (12 atoms): 32 s (16 k-points, bands at 1 k-point) and 89 s (75 k-points, bands at 6 k-points) on 16 vCPUs (AMD EPYC).", "HSE06+SOC single point with band energies (12 atoms, 16 k-points, bands at 1 k-point): 2.9 min on 32 vCPUs (AMD EPYC).", "Together these used 2.1 vCPU-hours."]}}